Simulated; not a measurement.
{"material": "amorphous B₃₇Li₃₂Al₃₁ oxide", "family": "silicate glasses and oxynitrides", "design": {"base": "B", "second": "Al", "second_percent": 31, "third": "Li", "third_percent": 32, "fourth": null, "fourth_percent": 0, "nitrogen": 0}, "nominal_atomic_percent": {"Al": 14.22, "B": 16.97, "Li": 14.68, "O": 54.13}, "method": "One cell of this glass, which learned potentials quenched from the melt and DFT then relaxed. One cell's values scatter about the glass's. Springs kept the hot anions from pairing. So fast a quench leaves more disorder than a real glass has, and the composition may really crystallise or unmix. VASP then calculated the cells in r²SCAN+rVV10 at one k-point, without spin. A cell counts as relaxed if no force is over 0.15 eV/Å. A learned potential proposes how the ions follow a strain or a field, and directions in which it slides are pinned. That can leave one cell's modulus a fifth too high. The moduli are Voigt's averages, an upper bound. Neighbours are counted within 1.32 times the cation's usual distance to its three nearest anions, and their means are over the cations. The mean bond length averages each kind of bond's median. The formation energy is from the elements' crystals and molecules, whose runs had their own cutoff and k-meshes, with no correction. The electrons' responses are plain r²SCAN's. The spectrum is of independent electrons on a finer mesh, with the empty bands raised by HSE06's shift. Tauc's line is fitted where α is 30,000 to 200,000 per cm, and no gap is given where it ends well below the cells' lowest transitions. The index is at 633 nm, from ε∞ in a finite field, with that spectrum's dispersion.", "check_against_measurements": {"summary": "Against measurements on dense films and bulk glasses of oxides and oxynitrides, this method's mean error, and its root-mean-square error in a change, were: density 1% low and 5% (45 cases); Young's modulus 18% low and 21% (29 cases); index 1% high and 3% (34 cases); dielectric constant κ 3% low and 37% (76 cases); Tauc gap 13% low and 23% (31 cases, and 1 with no value). Over amorphous materials of all sorts, they were 1% high and 2% for 50 bond lengths, and 1% high and 13% for 53 coordination numbers. No formation energy or thermal conductivity was compared.", "properties": {"density": {"bar": "met", "least_change_taken_as_resolved": "12%"}, "Young's modulus": {"bar": "missed, with an error in a change of 21% (23% among films), against a bar of 11% and 64% for predicting no change", "least_change_taken_as_resolved": "26%"}, "refractive index": {"bar": "missed, with an error in a change of 4.1% among films, against a bar of 3.5% and 19% for predicting no change", "least_change_taken_as_resolved": "7%"}, "dielectric constant κ": {"bar": "missed, with an error in a change of 37% (45% among films), against a bar of 15% and 90% for predicting no change", "least_change_taken_as_resolved": "57%"}, "Tauc gap": {"bar": "missed, with an error in a change of 23%, against a bar of 9% and 39% for predicting no change", "least_change_taken_as_resolved": "26%"}, "mean bond length": {"bar": "missed, with an error in a change of 2.7% among films, against a bar of 2% and 22% for predicting no change", "least_change_taken_as_resolved": "4%"}, "mean coordination number": {"bar": "missed, with an error in a change of 13% (15% among films), against a bar of 10% and 69% for predicting no change", "least_change_taken_as_resolved": "17%"}}}, "atoms_in_the_cell": {"Al": 15, "B": 17, "Li": 14, "O": 55}, "density_g_per_cm3": 2.359, "youngs_modulus_gpa": 78.824, "mean_coordination": 3.804, "mean_bond_length_angstrom": 1.732, "formation_energy_ev_per_atom": -2.776, "static_dielectric_constant": 6.748, "refractive_index": 1.562, "tauc_gap_ev": 6.668, "bulk_modulus_gpa": 44.422, "shear_modulus_gpa": 32.727, "electronic_dielectric_constant": 2.409, "hse06_gap_between_levels_at_gamma_ev": 6.268, "failures": [], "structure_from_the_learned_potential": {"cubic_cell_side_angstrom": 10.347, "positions_angstrom": {"Al": [[5.956, 2.769, 3.612], [9.123, 0.102, 3.33], [7.699, 0.364, 6.25], [1.671, 9.482, 0.382], [5.304, 8.514, 7.016], [9.952, 6.645, 4.742], [1.133, 4.319, 5.529], [1.759, 2.206, 7.982], [2.667, 9.746, 7.836], [3.613, 7.874, 1.99], [7.895, 9.694, 0.622], [4.513, 2.706, 9.492], [0.616, 4.797, 2.261], [6.388, 7.392, 2.839], [2.051, 1.943, 0.627]], "B": [[0.606, 9.275, 4.934], [6.464, 10.242, 3.729], [3.332, 6.89, 7.901], [7.07, 5.835, 5.153], [1.349, 6.701, 0.906], [7.569, 5.949, 0.903], [8.167, 8.38, 7.375], [5.357, 4.225, 6.015], [7.346, 1.431, 0.195], [2.199, 3.129, 3.174], [3.089, 8.682, 4.925], [5.294, 0.523, 7.816], [9.678, 2.313, 6.447], [6.247, 3.692, 0.863], [8.731, 2.932, 2.949], [3.207, 4.327, 7.572], [8.178, 7.304, 9.351]], "Li": [[8.169, 3.764, 5.532], [1.781, 0.56, 3.155], [9.633, 7.661, 1.92], [8.07, 5.147, 3.035], [3.378, 2.026, 5.567], [9.897, 1.695, 0.716], [4.58, 5.237, 1.328], [5.654, 5.423, 8.482], [4.606, 10.139, 10.264], [2.026, 6.507, 3.686], [1.466, 4.401, 9.668], [9.915, 0.325, 8.514], [0.89, 6.988, 7.385], [4.942, 1.302, 1.766]], "O": [[8.674, 9.639, 7.248], [4.578, 4.42, 7.106], [0.849, 5.995, 5.769], [2.701, 5.645, 7.991], [1.839, 3.31, 1.822], [2.525, 6.501, 1.607], [8.862, 9.38, 2.013], [3.331, 9.161, 0.887], [1.218, 0.567, 1.335], [0.661, 5.54, 0.611], [5.728, 1.02, 3.592], [6.018, 0.129, 6.709], [2.998, 8.196, 3.643], [5.061, 3.374, 5.007], [3.737, 1.627, 0.295], [8.345, 1.96, 6.347], [6.598, 4.89, 6.076], [3.123, 3.428, 8.709], [10.037, 3.364, 5.63], [8.525, 0.814, 10.101], [6.25, 6.43, 4.288], [6.956, 4.854, 1.393], [2.482, 7.955, 7.839], [4.546, 9.746, 8.284], [0.303, 0.032, 4.195], [6.171, 9.091, 3.126], [4.194, 8.701, 5.67], [7.704, 10.326, 4.478], [8.428, 5.841, 4.991], [2.81, 1.023, 7.186], [0.166, 1.719, 7.304], [0.822, 7.934, 0.654], [2.72, 2.069, 3.73], [9.047, 1.672, 2.593], [9.998, 8.337, 5.099], [1.74, 4.309, 3.826], [4.687, 7.032, 7.861], [7.846, 6.878, 1.89], [5.437, 3.196, 2.001], [0.182, 6.35, 3.119], [8.862, 7.406, 8.148], [5.331, 4.12, 10.141], [6.98, 8.006, 6.84], [6.452, 0.46, 0.692], [7.95, 6.072, 9.929], [7.642, 3.26, 3.745], [2.255, 3.629, 6.657], [5.067, 6.98, 1.828], [9.464, 3.966, 2.476], [1.457, 10.026, 9.084], [1.892, 9.178, 5.494], [5.458, 1.683, 8.438], [1.048, 2.499, 9.656], [7.23, 2.752, 0.322], [7.624, 8.409, 9.884]]}}, "structure_relaxed_by_dft": {"cubic_cell_side_angstrom": 10.329, "positions_angstrom": {"Al": [[5.929, 2.765, 3.623], [9.106, 0.104, 3.314], [7.693, 0.366, 6.229], [1.66, 9.475, 0.38], [5.301, 8.493, 7.004], [9.947, 6.638, 4.732], [1.148, 4.311, 5.512], [1.765, 2.184, 7.967], [2.666, 9.724, 7.824], [3.613, 7.864, 1.982], [7.875, 9.67, 0.608], [4.507, 2.7, 9.486], [0.623, 4.783, 2.243], [6.372, 7.376, 2.836], [2.035, 1.939, 0.621]], "B": [[0.603, 9.282, 4.929], [6.44, 10.218, 3.736], [3.315, 6.878, 7.901], [7.06, 5.833, 5.158], [1.35, 6.684, 0.884], [7.544, 5.933, 0.905], [8.171, 8.356, 7.347], [5.357, 4.213, 6.038], [7.314, 1.426, 0.192], [2.226, 3.129, 3.159], [3.089, 8.665, 4.914], [5.284, 0.53, 7.798], [9.675, 2.301, 6.42], [6.217, 3.69, 0.879], [8.702, 2.931, 2.941], [3.199, 4.316, 7.575], [8.173, 7.279, 9.318]], "Li": [[8.172, 3.77, 5.538], [1.783, 0.561, 3.159], [9.623, 7.649, 1.911], [8.057, 5.143, 3.04], [3.402, 2.026, 5.561], [9.852, 1.737, 0.692], [4.478, 5.266, 1.268], [5.659, 5.425, 8.507], [4.607, 10.112, 10.246], [2.065, 6.455, 3.677], [1.485, 4.399, 9.62], [9.895, 0.336, 8.507], [0.841, 6.96, 7.418], [4.899, 1.282, 1.79]], "O": [[8.676, 9.619, 7.219], [4.574, 4.427, 7.124], [0.853, 5.983, 5.768], [2.682, 5.629, 8.009], [1.844, 3.307, 1.811], [2.537, 6.482, 1.579], [8.843, 9.36, 2.001], [3.318, 9.151, 0.885], [1.203, 0.57, 1.341], [0.663, 5.521, 0.593], [5.704, 1.017, 3.613], [6.015, 0.13, 6.695], [2.997, 8.166, 3.634], [5.056, 3.351, 5.04], [3.719, 1.618, 0.291], [8.336, 1.962, 6.338], [6.595, 4.885, 6.086], [3.113, 3.407, 8.702], [10.038, 3.351, 5.595], [8.497, 0.81, 10.072], [6.232, 6.414, 4.285], [6.941, 4.839, 1.406], [2.46, 7.94, 7.829], [4.541, 9.724, 8.268], [0.29, 0.069, 4.205], [6.137, 9.066, 3.139], [4.192, 8.677, 5.665], [7.693, 10.302, 4.467], [8.421, 5.847, 4.99], [2.83, 1.014, 7.165], [0.186, 1.704, 7.273], [0.821, 7.921, 0.635], [2.754, 2.066, 3.711], [8.991, 1.666, 2.574], [9.984, 8.331, 5.067], [1.766, 4.309, 3.816], [4.672, 7.024, 7.861], [7.833, 6.866, 1.891], [5.41, 3.181, 2.011], [0.198, 6.333, 3.107], [8.874, 7.374, 8.117], [5.299, 4.13, 10.134], [6.974, 7.979, 6.828], [6.425, 0.442, 0.691], [7.911, 6.055, 9.904], [7.615, 3.272, 3.742], [2.262, 3.621, 6.646], [5.068, 6.973, 1.802], [9.455, 3.954, 2.469], [1.458, 10.028, 9.066], [1.895, 9.181, 5.474], [5.452, 1.689, 8.426], [1.031, 2.493, 9.632], [7.193, 2.746, 0.322], [7.626, 8.397, 9.832]]}}, "run_times": ["melt and quench on the learned potential PET-MAD-S 1.6 (with VASP's single points, to correct its pressure), 6 runs (100 to 101 atoms): 2,918 to 7,652 s each on 4 vCPUs (AMD EPYC, Intel Xeon).", "r²SCAN+rVV10 relaxation in VASP, 6 runs (100 to 101 atoms): 212 to 447 s each on 16 vCPUs (AMD EPYC).", "r²SCAN response to a field in VASP, 4 runs (100 to 101 atoms): 624 to 2,406 s each on 16 vCPUs (AMD EPYC, Intel Xeon).", "r²SCAN+rVV10 force constants in VASP, 4 runs (100 to 101 atoms): 475 to 832 s each on 16 vCPUs (AMD EPYC).", "r²SCAN+rVV10 elastic constants in VASP, 6 runs (100 to 101 atoms): 535 to 978 s each on 16 vCPUs (AMD EPYC, Intel Xeon).", "HSE06 levels in VASP, 4 runs (100 to 101 atoms): 70 to 147 s each on 16 vCPUs (AMD EPYC, Intel Xeon).", "r²SCAN optical spectrum in VASP, 4 runs (100 to 101 atoms): 249 to 587 s each on 16 vCPUs (AMD EPYC, Intel Xeon)."]}